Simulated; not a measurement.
{"formula": "GdAlO3", "space_group": "Pm-3m", "property": "magnetocrystalline anisotropy and orbital moments", "method": {"name": "r²SCAN with spin–orbit coupling, by second variation with a local stand-in for r²SCAN's exchange–correlation kernel in the spins' response", "program": "dft", "known_error": "We haven't tested its orbital moments against measurements."}, "notes": ["In the calculated order, spins are opposed in all of the Gd–Gd pairs at 3.70 Å and in none at 5.24 Å. The real crystal's pattern can be another.", "The crystal and its order are cubic, so to second order in the coupling no direction is favoured. The fourth-order constant that is left isn't calculated.", "Orbital moments are means over a site's atoms, within atomic spheres, in second variation, and positive where parallel to the atom's spin.", "The finest k-mesh has 125 points, with 67 empty bands and a smearing of 0.05 eV.", "The remaining notes are on the crystal's structure and ground state.", "The gap in r²SCAN is typically 20 to 30% too narrow, by our tests.", "r²SCAN can choose the wrong magnetic order, or give one to a crystal that really has none."], "values": {"anisotropy_constant_MJ_per_m3": null, "orbital_moments_μB": {"spins along a": {"Gd": 0.013}}}, "structure": {"cell": {"a": 3.705}, "sites": [["Gd", "1a", 0, 0, 0], ["Al", "1b", 0.5, 0.5, 0.5], ["O", "3c", 0, 0.5, 0.5]], "relaxed_in": "r²SCAN", "starting_structure": "a calculated one from the Materials Project"}, "ground_state": {"method": "r²SCAN", "program": "dft", "energy_above_hull_meV_per_atom": 70, "magnetic_order": "antiferromagnetic"}, "notes_on_the_results": {"notes": ["Spin–orbit coupling is added to the collinear state by second variation. In r²SCAN the spin moments within atomic spheres are Gd ±6.94 μB. Without spin–orbit coupling, and on a rough k-mesh, the gap is about 3.4 eV.", "The remaining notes are on the crystal's structure and ground state.", "The crystal lies 70 meV per atom above another structure of this formula, a measured one (COD 2014561) in space group Pnma."]}, "run_times": {"this_property": ["r²SCAN single point with force-theorem magnetic anisotropy (10 atoms, 5×5×5 k-mesh, spin-polarised): 11 s on 4 vCPUs (AMD EPYC)."]}}